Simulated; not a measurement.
{"formula": "YbP2N4", "space_group": "Cc", "property": "effective masses", "method": {"name": "r²SCAN without spin–orbit coupling or phonons, as the bare bands' conductivity masses, averaged over each edge's carriers at 300 K", "program": "The DFT code and BoltzTraP2 26.3.1"}, "notes": ["A carrier's mass is the harmonic mean over directions.", "The distance to the next band is the least at one k-point, among the states within 0.1 eV of the edge.", "Spin–orbit coupling on its heavy atoms can change the masses markedly.", "Values are capped at 50 mₑ. A heavier mass is only rough, and the interpolation's noise can make it far too light.", "r²SCAN puts ytterbium's filled 4f states too high, so the holes here may be theirs where a real crystal's aren't.", "Coordinates of k are in the reciprocal axes of the conventional cell.", "The remaining notes are on the crystal's structure and ground state.", "r²SCAN binds trivalent Yb too weakly, by about 0.6 eV for each Yb atom beyond its usual error, and divalent YbCl₂ by 0.4, in our tests against measurement.", "r²SCAN puts ytterbium's filled 4f states too high, so the real gap may be much wider than r²SCAN's.", "With spin–orbit coupling a gap in r²SCAN is usually too narrow, so it needn't be nearer the real one than the gap without."], "caution": "Some of these results are doubtful; see the notes after them.", "values": {"electron_mass_mₑ": 1.0, "electron_masses_by_direction_mₑ": {"at 14° from the normal to the bc plane": 0.63, "along b": 1.3, "at 14° from c": 1.9}, "electron_density_of_states_mass_mₑ": 1.5, "effective_density_of_conduction_states_at_300_K_per_cm3": 4.6e+19, "conduction_bottom_at": "near k = (0, 0.11, 0)", "distance_to_the_next_conduction_band_eV": 0.02, "hole_mass_mₑ": "over 50", "hole_masses_by_direction_mₑ": {"at 2° from the normal to the ab plane": "over 50", "along b": "over 50", "at 2° from a": "over 50"}, "hole_density_of_states_mass_mₑ": "over 50", "valence_top_at": "near k = (0.48, 1, −0.12)", "distance_to_the_next_valence_band_eV": 0.0}, "structure": {"cell": {"a": 6.844, "b": 11.388, "c": 5.325, "beta": 128.93}, "sites": [["Yb", "4a", 0, 0.1287, 0], ["P", "4a", 0.0138, 0.4779, 0.121], ["P", "4a", 0.3074, 0.186, 0.7774], ["N", "4a", 0.0237, 0.2346, 0.581], ["N", "4a", 0.1883, 0.4924, 0.0103], ["N", "4a", 0.2694, 0.0609, 0.896], ["N", "4a", 0.4004, 0.1587, 0.5579]], "relaxed_in": "r²SCAN", "starting_structure": "a guess, made by putting other elements into another crystal's structure, and relaxing or resizing it with learned potentials"}, "ground_state": {"method": "r²SCAN", "program": "dft", "energy_above_hull_meV_per_atom": 0, "magnetic_order": "none"}, "notes_on_the_results": {"notes": ["The valence band comes within 0.02 eV of its top at a point near k = (0, 0.11, 0) too.", "Holes, whose edge lies at a point near k = (0.48, 1, −0.12): 410 mₑ at 2° from the normal to the ab plane, 440 along b and 520 at 2° from a, with a harmonic mean of 450. Their band comes within 0.02 eV of that edge at a point near k = (0, 0.11, 0), where the gap counts as direct. Their density-of-states mass, with all bands and valleys, is 87 mₑ. At the edge's own wavevector, the next band lies 0.02 eV lower. Among the states within 0.1 eV of the edge, that vertical distance falls to zero.", "HSE06 puts a band edge in another valley, so the masses may differ from these.", "The gap of these bands, 0.92 eV, is well under HSE06's, 2.93, so their edges may be other states than the real ones, or have other shapes."], "on_the_method": {"known_error": "We have no test on bands as narrow as its holes', whose masses depend strongly on the functional, and whose real carriers often hop as small polarons."}}, "run_times": {"this_property": ["r²SCAN single point with band energies, 5 runs (14 atoms, 144 k-points): from 13 s (bands at 93 k-points) to 35 s (bands at 320 k-points) on 16 vCPUs (Intel Xeon), summing to 2.0 min.", "r²SCAN single point with band energies (14 atoms, 144 k-points, bands at 2 k-points): 15 s on 4 vCPUs (Intel Xeon).", "BoltzTraP2, band interpolation and Boltzmann transport (14 atoms, 16 bands, 592 irreducible k-points): 12 s on 4 vCPUs (AMD EPYC).", "Together these used 33 vCPU-minutes."]}}